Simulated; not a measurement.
{"formula": "Rb2Zn(H2P2O7)2·2H2O", "space_group": "P-1", "property": "dielectric response", "method": {"name": "r²SCAN perturbation theory, at 0 K", "program": "dft"}, "notes": ["Any group that turns in the real crystal, and would add to the static permittivity, is held here in one orientation.", "The indices and the reflectance, at normal incidence, hold well below the gap and above the vibrations, and the polarisability is by Clausius and Mossotti's relation. A single permittivity is a mean over directions, and the single index and the reflectance follow from the mean electronic permittivity. The principal indices are listed lowest first, and the birefringence is their spread.", "Tensors have x along a and y in the plane of a and b, and a Born tensor is that of the atom at its site's listed position, with a row for each direction of the field. An element's sites are numbered in the structure's order.", "The listed frequencies are harmonic, at Γ and transverse, with each degenerate set given once. Stability away from Γ wasn't calculated.", "The remaining notes are on the crystal's structure and ground state.", "The gap in r²SCAN is typically 20 to 30% too narrow, by our tests."], "caution": "Some of these results are doubtful; see the notes after them.", "structure": {"cell": {"a": 6.93, "b": 7.382, "c": 7.735, "alpha": 81.46, "beta": 70.85, "gamma": 85.33}, "sites": [["Rb", "2i", 0.4023, 0.7777, 0.2084], ["Zn", "1a", 0, 0, 0], ["H", "2i", 0.1163, 0.3208, 0.7902], ["H", "2i", 0.1208, 0.1861, 0.6478], ["H", "2i", 0.2369, 0.4639, 0.0424], ["H", "2i", 0.4239, 0.2338, 0.4176], ["P", "2i", 0.1551, 0.2324, 0.2576], ["P", "2i", 0.2616, 0.6951, 0.7457], ["O", "2i", 0.0537, 0.2125, 0.7747], ["O", "2i", 0.0864, 0.7339, 0.6475], ["O", "2i", 0.1908, 0.1147, 0.1064], ["O", "2i", 0.2345, 0.1562, 0.4134], ["O", "2i", 0.2462, 0.4255, 0.1724], ["O", "2i", 0.2373, 0.5015, 0.8444], ["O", "2i", 0.2537, 0.8418, 0.8633], ["O", "2i", 0.4533, 0.7084, 0.5691]], "relaxed_in": "r²SCAN", "starting_structure": "a calculated one from the Materials Project"}, "values": {"static_permittivity": 5.6, "electronic_permittivity": 2.32, "ionic_permittivity": 3.28, "refractive_index": 1.52, "principal_refractive_indices": [1.51, 1.516, 1.544], "birefringence": 0.034, "reflectance_below_the_gap": 0.043, "electronic_polarisability_Å3_per_formula_unit": 26.9, "static_permittivity_tensor": [[6.46, 0.35, 0.02], [0.35, 5.26, -0.12], [0.02, -0.12, 5.07]], "electronic_permittivity_tensor": [[2.35, 0.02, 0.04], [0.02, 2.29, 0], [0.04, 0, 2.32]], "born_charges_e": [{"site": "Rb", "mean": 1.26, "tensor": [[1.29, -0.07, 0.03], [-0.07, 1.26, 0.03], [0.04, 0, 1.23]]}, {"site": "Zn", "mean": 2.31, "tensor": [[2.07, 0.07, 0.09], [0.02, 2.6, 0.29], [0.12, 0.2, 2.28]]}, {"site": "H1", "mean": 0.59, "tensor": [[0.53, 0.28, 0.1], [0.37, 0.92, 0.2], [0.09, 0.13, 0.31]]}, {"site": "H2", "mean": 0.62, "tensor": [[0.32, 0, 0.09], [-0.03, 0.35, 0.15], [-0.03, 0.29, 1.2]]}, {"site": "H3", "mean": 0.81, "tensor": [[0.41, -0.07, 0.3], [-0.22, 0.44, -0.66], [0.4, -0.22, 1.58]]}, {"site": "H4", "mean": 0.91, "tensor": [[1.98, 0.68, 0.06], [0.37, 0.44, 0.02], [-0.02, -0.02, 0.32]]}, {"site": "P1", "mean": 3.28, "tensor": [[3.63, -0.13, 0.22], [0.04, 3.07, 0.13], [0.3, -0.29, 3.13]]}, {"site": "P2", "mean": 3.31, "tensor": [[3.49, -0.19, -0.16], [0.01, 3.43, -0.2], [-0.19, -0.11, 3.02]]}, {"site": "O1", "mean": -1.13, "tensor": [[-0.84, -0.14, -0.14], [-0.15, -1.23, -0.04], [-0.07, -0.1, -1.33]]}, {"site": "O2", "mean": -1.66, "tensor": [[-2.89, 0.41, -0.05], [0.35, -0.95, -0.02], [-0.07, 0.01, -1.13]]}, {"site": "O3", "mean": -1.5, "tensor": [[-1.36, -0.18, -0.24], [-0.22, -1.64, -0.56], [-0.25, -0.4, -1.48]]}, {"site": "O4", "mean": -1.63, "tensor": [[-2.03, -0.1, -0.65], [-0.06, -1.0, 0.03], [-0.45, 0.12, -1.87]]}, {"site": "O5", "mean": -1.43, "tensor": [[-1.05, -0.26, -0.07], [-0.15, -1.61, 0.67], [-0.13, 0.56, -1.62]]}, {"site": "O6", "mean": -1.61, "tensor": [[-1.14, 0.02, -0.17], [-0.09, -2.06, 0.61], [-0.13, 0.43, -1.61]]}, {"site": "O7", "mean": -1.47, "tensor": [[-1.25, 0.03, 0.02], [0.03, -1.82, -0.51], [0.01, -0.51, -1.35]]}, {"site": "O8", "mean": -1.51, "tensor": [[-2.11, -0.32, 0.6], [-0.19, -0.89, 0.01], [0.44, 0.01, -1.53]]}], "infrared_active_frequencies_cm-1": [58, 66, 77, 95, 101, 127, 147, 154, 162, 176, 204, 212, 238, 265, 306, 328, 344, 373, 408, 455, 473, 506, 527, 562, 580, 662, 719, 746, 809, 908, 914, 943, 966, 982, 1082, 1094, 1165, 1182, 1302, 1357, 1664, 2619, 2640, 3420, 3459], "permittivity_that_each_adds": [0.59, 0.21, 0.12, 0.24, 0.13, 0.03, 0.03, 0.17, 0.12, 0.13, 0.12, 0.07, 0.06, 0.05, 0.01, 0.13, 0.01, 0.1, 0.02, 0.02, 0.14, 0.04, 0.07, 0.03, 0.01, 0.03, 0.04, 0.02, 0.01, 0.02, 0.1, 0.02, 0.04, 0.01, 0.07, 0.01, 0.05, 0.06, 0.01, 0.01, 0.0, 0.05, 0.05, 0.01, 0.01], "other_optical_frequencies_cm-1": [48, 57, 60, 74, 90, 106, 109, 128, 143, 154, 183, 195, 230, 243, 294, 309, 340, 379, 409, 453, 469, 509, 532, 547, 581, 663, 712, 761, 802, 898, 928, 959, 964, 990, 1067, 1103, 1166, 1206, 1298, 1357, 1666, 2570, 2654, 3419, 3457], "highest_polar_longitudinal_frequency_cm-1": 3492}, "ground_state": {"method": "r²SCAN", "program": "dft", "energy_above_hull_meV_per_atom": 0, "magnetic_order": "none"}, "notes_on_the_results": {"notes": ["Of the 3.28 that the ions add to the mean permittivity, 0.59 comes from the vibration at 58 cm⁻¹ (kinetic energy 65% Rb and 25% O). The polar vibrations' mean frequency, weighted by what each adds and taken over inverse squares, is 102 cm⁻¹.", "The lowest optical vibration's kinetic energy is 45% Rb, 39% O and 15% P, and the highest one's 92% H.", "A proton lies in a short hydrogen bond, which harmonic vibrations describe poorly.", "The structure's symmetry forbids piezoelectricity."], "on_the_method": {"known_error": "In our tests against measurements, in r²SCAN, electronic permittivities of main-group and closed-shell compounds were typically 4% too high (65 crystals), and static ones under 20 were 4% off (85, mostly measured at room temperature), but no tested crystal was molecular or hydrogen-bonded."}}, "run_times": {"this_property": ["r²SCAN DFPT Γ-point phonons, permittivity and Born charges with their ground state (31 atoms, 36 k-points, further k-points of its own for the field's response): 2.2 min on 16 vCPUs (Intel Xeon)."]}}